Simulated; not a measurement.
{"formula": "La2Mg16Ag", "space_group": "R3m", "property": "vacancy", "of": {"defect": "La vacancy", "site": ["La", "3a", 0, 0, 0.3358], "charge": 0}, "method": {"name": "r²SCAN supercell, relaxed in a fixed cell", "program": "dft", "known_error": "In 25 pure metals the vacancy's energy was 0.3 eV from the measured one on average and up to 1.1 eV off; no alloy or metallic compound was checked, and of magnetic compounds only two oxides, whose O vacancies were 0.3 and 0.9 eV too high."}, "notes": ["It is in a supercell of 57 atoms that repeats every 10.3 Å.", "In the compound the chemical potential of La is at most its element's, and wherever it is lower, the vacancy costs less by as much.", "An element's sites are numbered in the order in which the structure lists them."], "values": {"formation_energy_with_its_atom_put_in_its_element_eV": 2.89, "the_same_with_no_atom_moved_eV": 3.05, "element_as": "double hcp La (space group P6_3/mmc)", "change_of_net_moment_muB": 0.0}, "structure": {"cell": {"a": 10.265, "c": 15.14}, "sites": [["La", "3a", 0, 0, 0], ["La", "3a", 0, 0, 0.3358], ["Mg", "3a", 0, 0, 0.5799], ["Mg", "9b", 0.1652, 0.8348, 0.1544], ["Mg", "9b", 0.1686, 0.8314, 0.848], ["Mg", "9b", 0.1715, 0.8285, 0.5013], ["Mg", "18c", 0.0004, 0.2978, 0.6684], ["Ag", "3a", 0, 0, 0.7714]], "relaxed_in": "r²SCAN", "starting_structure": "a calculated one from the Alexandria database"}, "ground_state": {"method": "r²SCAN", "program": "dft", "energy_above_hull_meV_per_atom": 22, "magnetic_order": "none"}, "notes_on_the_results": {"notes": ["Of the sites that DFT relaxed, the cheapest is La2.", "Relaxing moves the nearest atoms: 19 Mg by between 0.09 Å inwards and 0.18 Å outwards.", "A learned potential (PET-OMat) gave DFT its first guesses, and found no other low minimum by pushing the atoms around this vacancy. Also relaxed: La1, 0.14 eV higher (its largest move is Mg's 0.23 Å)."]}, "run_times": {"this_property": ["The learned potential PET-OMat, relaxations of a supercell with a vacancy (56 atoms, 2 defect positions): 61 s on 16 vCPUs (Intel Xeon).", "r²SCAN relaxation in a fixed cell, 4 runs (18 k-points): from 24 s (56 atoms, 5 steps) to 94 s (56 atoms, 7 steps) on 16 vCPUs, summing to 3.6 min.", "r²SCAN single point, 11 runs: from 19 s (56 atoms, 18 k-points) to 2.0 min (56 atoms, 18 k-points, spin-polarised) on 16 vCPUs, summing to 10 min.", "r²SCAN single point (19 atoms, 54 k-points): 48 s on 4 vCPUs (Intel Xeon).", "Together these used 4.1 vCPU-hours.", "Its runs, timed or not, include those on the perfect crystal, but not any shared ones behind its element's energy."]}}